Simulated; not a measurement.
{"formula": "Hf4N", "space_group": "Pm-3m", "property": "surface energy and work function", "of": {"face": "(1 1 1)", "terminations": ["4 Hf, with N at 1.30 Å beneath it as cut", "N, with 4 Hf at 1.30 Å beneath it as cut"]}, "method": {"name": "r²SCAN on a slab", "program": "dft", "known_error": "In our r²SCAN tests, work functions were 0.2 eV too low on average and up to 0.7 (37 faces of 16 crystals), and five elements' mean surface energies within 21% of measurement; compounds' are untested."}, "notes": ["The surface stress is rough: in our test on one face of a metal, it went from 0.8 to 1.9 N/m with the mesh and the thickness.", "The cut breaks 34.3 Hf–Hf (3.18 Å) and 8.6 Hf–N (2.25 Å) bonds per nm², for the two new faces together.", "The slab's two sides differ, so its energy and stress are their means, and any pair of numbers is in the order of the terminations.", "The slab is bare and stoichiometric. A learned potential (PET-OMat) chose its cut and starting positions, from which r²SCAN relaxed it, with its middle held. A reconstruction may have been missed, and no other thickness was tried.", "The values leave out spin–orbit coupling."], "structure": {"cell": {"a": 4.494}, "sites": [["Hf", "1a", 0, 0, 0], ["Hf", "3c", 0, 0.5, 0.5], ["N", "1b", 0.5, 0.5, 0.5]], "relaxed_in": "r²SCAN", "starting_structure": "a calculated one from the Alexandria database", "slab": {"atoms": 30, "thickness_A": 15.6, "surface_cell": {"a": 6.36, "b": 6.36, "gamma": 60.0}}}, "values": {"mean_surface_energy_J_per_m2": 2.07, "work_function_eV": [4.51, 4.3], "mean_tensile_surface_stress_averaged_over_directions_N_per_m": -1.0, "outer_atoms_move_out_from_slab_middle_A": [{"Hf": -0.06}, {"N": -0.82}]}, "ground_state": {"method": "r²SCAN", "program": "dft", "energy_above_hull_meV_per_atom": 82, "magnetic_order": "none"}, "notes_on_the_results": {"notes": ["Another cut of this face gives 2.04 J/m²."]}, "run_times": {"this_property": ["The learned potential PET-OMat, first guess at the structure, which DFT may not use (5 atoms): 11 s on 4 vCPUs (AMD EPYC).", "The learned potential PET-OMat, screening and relaxations of candidate slabs, 3 runs (at most 112 atoms): from 30 s (1 face) to 2.3 min (7 faces) on 16 vCPUs, summing to 3.6 min.", "r²SCAN relaxation in a fixed cell (15 atoms, 81 k-points, cell with vacuum, 5 steps): 3.1 min on 4 vCPUs (AMD EPYC 7R43).", "r²SCAN relaxation in a fixed cell (60 atoms, 24 k-points, cell with vacuum, 8 steps): 9 s on one H100 GPU.", "r²SCAN single point, 3 runs: from 12 s (5 atoms, 2,535 k-points) to 2.4 min (10 atoms, 1,125 k-points) on 4 vCPUs, summing to 3.4 min.", "r²SCAN single point (60 atoms, 45 k-points, cell with vacuum): 1.9 min on 16 vCPUs (AMD EPYC).", "r²SCAN relaxation in a fixed cell, 4 runs (cell with vacuum): from 53 s (30 atoms, 36 k-points, 9 steps) to 4.7 min (50 atoms, 30 k-points, 6 steps) on 16 vCPUs, summing to 8.9 min.", "r²SCAN single point, 4 runs: from 44 s (10 atoms, 1,323 k-points) to 4.3 min (50 atoms, 63 k-points, cell with vacuum) on 16 vCPUs (Intel Xeon), summing to 9.6 min.", "r²SCAN single point, 3 runs: from 40 s (5 atoms, 2,025 k-points) to 94 s (30 atoms, 81 k-points, cell with vacuum) on 4 vCPUs, summing to 3.7 min.", "Together these used 7.1 vCPU-hours and 9 s of an H100.", "These runs were for 6 cuts of its faces together."]}}